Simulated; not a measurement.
{"property": "how strain changes a point defect's energies", "host": "zinc-blende CdTe", "formula": "CdTe", "defect": "Mn on a site of Cd", "symbol": "Mn_Cd", "method": "Plane-wave PAW DFT, in a supercell of 256 sites with one k-point away from Γ, Gaussian smearing of 0.01 eV and no symmetry, at 0 K and without vibrations, dispersion or spin–orbit coupling. Each charge starts from its own lowest site, structure and spin, which a search of many sites, rebonded shapes and random moves had found in r²SCAN and HSE06, without strain. HSE06 relaxed the atoms to 0.005 eV/Å without strain, and to 0.01 at each strain of the series. DD-r²SCAN and r²SCAN each moved the atoms again, without strain. Each method has its own lattice and elastic constants, and its cutoff's middle is 390 eV in HSE06, 570 eV in DD-r²SCAN and 570 eV in r²SCAN. DD-r²SCAN is a dielectric-dependent global hybrid on r²SCAN, whose 13.3% of exact exchange is the inverse of r²SCAN's optical permittivity. Each relaxed cell was searched for lower electronic states, with an open shell's net spin held. A strained one starts from the unstrained structure and magnetic order, so another form may come lower under strain. Dipoles come from the stress less the perfect supercell's, averaged over the defect's own symmetry.", "known_error": "Against measurements, and as a share of their mean size, HSE06 missed the volumes of 12 dopants in Si, Ge, GaAs and diamond by 20% on average, the pressure shifts of 16 levels in Si, Ge, GaAs and InP by 19%, and the traceless dipoles of 6 defects in Si and diamond by 26%, with every clear sign right. Most of those levels' shifts are largely the band's own. No other host was checked, and so no oxide or nitride.", "definitions": "Strain and stress are positive in tension. The conventional cell's a lies along x and its b in the plane of x and y, and tensors are listed as xx, yy, zz, yz, xz and xy. The elastic dipole is minus the formation energy's slope in the strain, with the atoms' chemical potentials fixed. The relaxation volume is that energy's slope in the pressure, where 1 Å³ is 6.24 meV/GPa. It's the crystal's change of volume at a fixed number of sites. An atom's listed neighbours are only its nearest, and may leave out bonds that are over about a tenth longer. Under biaxial strain the crystal is a film on the named plane with a free face, and under uniaxial stress a bar along the named direction with free sides, both by linear elasticity.", "notes": [], "host_crystal": {"space_group": "F-43m", "a_b_c_Å": {"HSE06": [6.564, 6.564, 6.564], "DD-r²SCAN": [6.542, 6.542, 6.542], "r²SCAN": [6.557, 6.557, 6.557]}, "volume_per_atom_Å3": {"HSE06": 35.35, "DD-r²SCAN": 34.99, "r²SCAN": 35.25}, "bulk_modulus_GPa": {"HSE06": 40, "DD-r²SCAN": 42, "r²SCAN": 40}, "elastic_constants_in_HSE06_GPa": {"C11": 52, "C12": 33, "C44": 20}, "band_gap_eV": {"HSE06": 1.5, "DD-r²SCAN": 1.83, "r²SCAN": 1.17}, "gap_under_pressure_meV_per_GPa": {"HSE06": 86.0, "DD-r²SCAN": 83.1, "r²SCAN": 79.6}}, "states": [{"charge": 0, "net_spin_μB": 5, "structure_in_HSE06": {"point_group_within_0.04_Å": "-43m", "in_words": "One Mn has 4 Te at 2.77 Å, and lies on a site of Cd, which in the perfect crystal has 4 neighbours at a mean 2.84 Å. The largest moments, in μB, are 4.66 on Mn.", "nearest_atoms_Å": ["Mn 0.00 0.00 0.00", "Te -1.60 -1.60 -1.60", "Te 1.60 1.60 -1.60", "Te 1.60 -1.60 1.60", "Te -1.60 1.60 1.60"]}, "Bader_charges_and_volumes_in_HSE06": "Mn +1.03 e and 18.1 Å³; the perfect host's Cd +0.63 e and 24.9 Å³; the perfect host's Te -0.63 e and 45.7 Å³", "elastic_dipole_eV": {"HSE06": [-1.4, -1.4, -1.4, 0.0, 0.0, 0.0], "DD-r²SCAN": [-1.5, -1.5, -1.5, 0.0, 0.0, 0.0], "r²SCAN": [-1.9, -1.9, -1.9, 0.0, 0.0, 0.0]}, "relaxation_volume_Å3": {"HSE06": -5.9, "DD-r²SCAN": -5.8, "r²SCAN": -7.7}, "slopes_of_the_formation_energy": {"meV_per_%_of_biaxial_strain": {"(0 0 1)": {"HSE06": 10, "DD-r²SCAN": 10, "r²SCAN": 13}}, "meV_per_%_of_strain_under_uniaxial_stress": {"[1 1 0]": {"HSE06": 5, "DD-r²SCAN": 5, "r²SCAN": 6}}}}], "agreement_of_the_methods": "Each of the defect's volumes and slopes has 3 methods. Of the 2 that aren't close to zero, they agree on every sign, and their range is a median 23% of the largest size. With r²SCAN in a supercell of 304 sites with its own shape and k-point, the relaxation volume of the charge 0 is -7.7 Å³ against -7.7, which differs by 0% of the host's volume per atom. Its dipole's components change by up to 0.0 eV and its principal values by 0.0, of at most 1.9.", "series_in_HSE06": {"hydrostatic_pressure": {"volume_change_%": [-1.5, 0.0, 1.5], "pressure_GPa": [0.61, 0.0, -0.57], "band_gap_eV": [1.552, 1.501, 1.45], "charge_0": {"change_in_formation_energy_meV": [-22, 0, 21], "mean_distance_from_Mn_to_its_4_nearest_Te_Å": [2.761, 2.775, 2.789]}}, "biaxial_strain_on_(0 0 1)": {"strain_%": [-2.0, -1.0, 0.0, 1.0, 2.0], "stress_GPa": [-0.88, -0.43, 0.0, 0.41, 0.79], "volume_change_per_unit_strain": 0.7, "band_gap_eV": [1.487, 1.497, 1.501, 1.427, 1.356], "charge_0": {"change_in_formation_energy_meV": [-22, -10, 0, 10, 19], "mean_distance_from_Mn_to_its_4_nearest_Te_Å": [2.761, 2.768, 2.775, 2.781, 2.79]}}, "uniaxial_stress_along_[1 1 0]": {"strain_%": [-1.0, 0.0, 1.0], "stress_GPa": [-0.42, 0.0, 0.41], "volume_change_per_unit_strain": 0.35, "band_gap_eV": [1.472, 1.501, 1.464], "charge_0": {"change_in_formation_energy_meV": [-5, 0, 5], "mean_distance_from_Mn_to_its_4_nearest_Te_Å": [2.772, 2.775, 2.778]}}}, "run_times": ["HSE06 relaxation and search for lower states of the perfect supercell, in the DFT code (256 atoms): 171 s on one H100.", "HSE06 relaxation and search for lower states, in the DFT code (256 atoms): 170 s on one H100.", "HSE06 relaxations and searches for lower states under strain of the perfect supercell, in the DFT code, 3 runs (256 atoms): 313 to 651 s each on one H100.", "HSE06 relaxations and searches for lower states under strain, in the DFT code (256 atoms): 1,216 s on one H100.", "DD-r²SCAN relaxation and search for lower states of the perfect supercell, in the DFT code (256 atoms): 334 s on one H200.", "DD-r²SCAN relaxation and search for lower states, in the DFT code (256 atoms): 407 s on one H100.", "r²SCAN relaxation and search for lower states of the perfect supercell, in the DFT code, 2 runs (256 to 304 atoms): 602 to 4,391 s each on 32 vCPUs (AMD EPYC, Intel Xeon).", "r²SCAN relaxation and search for lower states, in the DFT code, 2 runs (256 to 304 atoms): 1,601 to 2,315 s each on 32 vCPUs (AMD EPYC, AMD EPYC 9755).", "r²SCAN relaxation and search for lower states of the perfect supercell, in the DFT code, in which at least one calculation stopped for want of memory (304 atoms): 1,217 s on 32 vCPUs (Intel Xeon).", "r²SCAN relaxation and search for lower states, in the DFT code, in which at least one calculation stopped for want of memory: 1,446 s on 32 vCPUs (AMD EPYC 9755)."]}